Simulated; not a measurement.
{"formula": "Ca5Cu6O12", "space_group": "P2/c", "property": "band gap", "method": {"name": "HSE06, without phonons or spin–orbit coupling", "program": "The DFT code for HSE06 without symmetry, with its own PAW data, and the DFT code for the rest", "known_error": "In our tests on nine magnetic oxides of copper, HSE06's gap was always wider than the measured one, by 1.4 eV on average."}, "notes": ["Whether the gap is direct is judged in the zone of the magnetic cell, which is twice as large as the crystal's primitive cell and folds its bands.", "HSE06 can hold up moments and open a false gap in a compound of more than divalent copper that is really a metal.", "The remaining notes are on the crystal's structure and ground state.", "r²SCAN can choose the wrong magnetic order, or give one to a crystal that really has none."], "structure": {"cell": {"a": 5.436, "b": 6.353, "c": 16.8, "beta": 104.79}, "sites": [["Ca", "2e", 0, 0.2598, 0.25], ["Ca", "4g", 0.005, 0.2505, 0.452], ["Ca", "4g", 0.0122, 0.2444, 0.8545], ["Cu", "2b", 0.5, 0.5, 0], ["Cu", "2f", 0.5, 0.0177, 0.25], ["Cu", "4g", 0.4931, 0.0124, 0.082], ["Cu", "4g", 0.4941, 0.4831, 0.6656], ["O", "4g", 0.2486, 0.4408, 0.5649], ["O", "4g", 0.2512, 0.0612, 0.977], ["O", "4g", 0.2527, 0.0493, 0.1526], ["O", "4g", 0.2636, 0.4568, 0.3928], ["O", "4g", 0.2641, 0.4699, 0.7322], ["O", "4g", 0.2702, 0.0042, 0.8116]], "relaxed_in": "r²SCAN", "starting_structure": "a calculated one from the Materials Project"}, "values": {"band_gap_eV": 1.25, "gap_type": "indirect, but nearly direct", "least_direct_gap_eV": 1.26, "sizes_of_the_largest_moments_within_atomic_spheres_μB": {"Cu": 0.72, "O": 0.14}}, "ground_state": {"method": "r²SCAN", "program": "dft", "energy_above_hull_meV_per_atom": 14, "band_gap_eV": null, "magnetic_order": "antiferromagnetic", "kind_of_order_is_decided_in_this_method": false}, "notes_on_the_results": {"notes": ["HSE06 was run without symmetry, from five starts, in each of which it was first converged with the atoms moved at random by about 0.03 Å in each coordinate.", "Three of them reached the state that is given.", "That state lies 1.1 meV per atom below the one that HSE06 reaches from the usual start, with symmetry, on the same structure.", "Another start ended 0.56 meV per atom above the given state, with a gap on the k-mesh that is 0.38 eV narrower.", "Further starts, or a larger cell, might reach a lower state.", "The structure wasn't relaxed in HSE06's state, and any distortion would change the gap.", "If that state has less symmetry than the structure, an edge may lie at only some of the k-points that the structure makes equivalent."]}, "run_times": {"this_property": ["HSE06 single point with band energies, 3 runs (92 atoms, 4 k-points, spin-polarised): from 25 min (bands at 1 k-point) to 65 min (bands at 5 k-points) on 32 vCPUs (Intel Xeon), summing to 2.0 h.", "PBEsol+U single point, 2 runs (92 atoms, 4 k-points, spin-polarised): 44 to 67 s each on 16 vCPUs (AMD EPYC).", "PBEsol+U search for the lowest filling of the orbitals (92 atoms, 4 k-points, spin-polarised, light settings): 6.7 min on 16 vCPUs (AMD EPYC).", "HSE06 single point with band energies (92 atoms, 4 k-points, spin-polarised, from the usual start, bands at 6 k-points): 3.5 min on 16 vCPUs (Intel Xeon).", "HSE06 search for a lower state (92 atoms, 4 k-points, spin-polarised, without symmetry, with all 5 starts and their SCFs on moved atoms, bands at 13 k-points): 83 min on 16 vCPUs (Intel Xeon).", "Together these used 89 vCPU-hours."]}}